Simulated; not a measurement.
{"formula": "SrCrNpO6", "space_group": "P-31c", "property": "refractive index and optical absorption", "method": {"name": "r²SCAN by independent particles, moved to HSE06's gap, without excitons, local fields, phonons or spin–orbit coupling", "program": "dft", "known_error": "We have no test on magnets, and in our tests on 54 other crystals with direct gaps over 1.2 eV, it missed the refractive index measured below the gap by 3% on average."}, "notes": ["Spin–orbit coupling, which is left out, splits a partly filled f shell, and may change the gap and this spectrum markedly.", "HSE06 can hold up moments and open a false gap in a compound that is really a metal, as many with one d electron or a mixed valence are.", "The onsets share the error of HSE06's gap. We have no test on such magnets, and in our tests on four magnetic dioxides of actinides HSE06 missed the measured gap by 0.3 eV on average.", "Coordinates of k are in the reciprocal axes of the conventional cell.", "The remaining notes are on the crystal's structure and ground state.", "A partly filled 5f shell has several states in r²SCAN, and a calculation can end in one that is up to 0.1 eV per atom above the lowest, with another gap and another ranking of the magnetic orders.", "The ground state's moments on neptunium are the spins alone, without the orbital moments that spin–orbit coupling brings. The real moments on neptunium, and their order, may be quite different, or they may vanish.", "r²SCAN puts the filled 5f levels of neptunium too high and the empty ones too low, so the real gap may be much wider than r²SCAN's, as it was by 1.5 to 2 eV in our tests of three dioxides.", "r²SCAN can choose the wrong magnetic order, or give one to a crystal that really has none."], "caution": "Some of these results are doubtful; see the notes after them.", "structure": {"cell": {"a": 5.313, "c": 10.663}, "sites": [["Sr", "2b", 0, 0, 0], ["Cr", "2c", "1/3", "2/3", 0.25], ["Np", "2d", "2/3", "1/3", 0.25], ["O", "12i", 0.0199, 0.3812, 0.1491]], "relaxed_in": "r²SCAN", "starting_structure": "a calculated one from the Alexandria database"}, "values": {"refractive_index_at_long_wavelengths": 2.12, "electronic_permittivity": 4.5, "refractive_index_at_589_nm": 2.22, "refractive_index_at_589_nm_by_polarisation": {"across c": 2.31, "along c": 2.02}, "birefringence_at_long_wavelengths": 0.301, "birefringence_at_589_nm": 0.359, "abbe_number": null, "onset_of_direct_absorption_at_1_per_μm_eV": 2.63, "onset_above_band_gap_eV": 0.29, "onset_of_direct_absorption_at_10_per_μm_eV": 3.72, "direct_absorption_at_589_nm_per_μm": 0, "efficiency_of_an_ideal_solar_cell_0.5_μm_thick_by_direct_absorption_percent": 7.1}, "ground_state": {"method": "r²SCAN", "program": "dft", "energy_above_hull_meV_per_atom": 91, "magnetic_order": "ferromagnetic", "kind_of_order_is_decided_in_this_method": false}, "notes_on_the_results": {"notes": ["Every transition is moved up by 1.81 eV, which makes the least direct gap 2.62 eV, as in HSE06. The band gap in HSE06 is 2.34 eV, and without phonons nothing is absorbed between the two.", "The transition across r²SCAN's least direct gap, at a point near k = (0.55, −0.11, 0.46), is forbidden or nearly so: its Kane energy 2|p|²/m is under 0.01 eV. No transition at that point up to 3.0 eV higher has a mean Kane energy of 1 eV.", "The polarisations' onsets lie close together: their spread, from where one reaches 1 per μm to where all do, is 0.05 eV.", "Up to 10 eV, the mean ε₂, smoothed by 0.1 eV, has peaks of 0.68 at 2.8 eV, 2.9 at 4.3 eV, 4.9 at 7.2 eV and 4.5 at 8.0 eV.", "The mean index rises by 0.1320 from 656 to 486 nm, for an Abbe number of 9.3, which doesn't count, since the crystal absorbs at or near those wavelengths.", "Sunlight (AM1.5G) offers 8.3 mA/cm² above the band gap of 2.34 eV, of which a film 500 nm thick on a mirror, with no reflection at its front, absorbs 3.8 by direct transitions. With only the radiative loss of a perfect absorber with that gap, a film's efficiency would be 7.1%. That is as uncertain as the absorption near the edge.", "The shift exceeds the gap that it corrects, so the strength of the absorption near the edge is uncertain. Where that absorption is strong, the index is uncertain too, even at long wavelengths. In a magnet one shift for all transitions is crude, and those within an ion's own shell, which colour many such crystals, are missing. Its magnetic order, with its orbitals, has less symmetry than the given structure, and so adds to any difference between polarisations. Domains, or warmth, would average that part out. With Np, spin–orbit coupling could lower the edge by anything from almost nothing to about 1.2 eV, and no value from this spectrum is corrected for that. If p, d or f levels of Np form a band edge, spin–orbit coupling mixes them, which can brighten a weak or forbidden transition, though not one that parity forbids. r²SCAN misplaces the f levels of Np, so the transitions from or to them are unreliable.", "The order of its spins splits polarisations that the given structure makes alike, so the spread of the onsets is unsure, and the birefringence may owe something to that order.", "The remaining notes are on the crystal's structure and ground state.", "The magnetic order is undecided, since the lowest states are too close to rank with confidence.", "The gap depends on the order: in r²SCAN and on the same k-points, another state, with opposed spins and no net moment, has a gap that is 0.12 eV wider.", "A distortion to a lower symmetry strains the crystal by up to 2.5% and shifts atoms by up to 0.10 Å, which is averaged out in the structure that is given."]}, "run_times": {"this_property": ["HSE06 single point with band energies, 2 runs (18 atoms, 30 k-points, bands at 6 k-points, spin-polarised): 3.1 to 5.7 min each on 16 vCPUs.", "PBEsol+U single point, 2 runs (18 atoms, 12 k-points, spin-polarised): 24 to 33 s each on 4 vCPUs (Intel Xeon).", "PBEsol+U search for the lowest filling of the orbitals (18 atoms, 12 k-points, spin-polarised, light settings): 2.1 min on 4 vCPUs (Intel Xeon).", "r²SCAN single point with independent-particle optics, 2 runs (18 atoms, 147 k-points, spin-polarised): 62 s (1 k-point for the optics, 68 empty bands) and 6.1 min (100 empty bands, k·p interpolation between the k-points) on 16 vCPUs.", "Together these used 4.5 vCPU-hours."]}}